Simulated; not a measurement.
{"formula": "ZrRhPdAu", "space_group": "Pmmm", "property": "Mössbauer parameters", "of": {"nucleus": "197Au"}, "method": {"name": "r²SCAN", "program": "dft", "known_error": "Those of linear gold(I) were 11 to 38% too small, and those of square-planar gold(III) up to 1.9 mm/s off, most of all where the measured one is near zero."}, "notes": ["Spin–orbit coupling is left out, which can move the gradients at and beside Au. In our tests it moved some heavy elements' by next to nothing, and Bi's in Bi₂Se₃ by over half.", "Where the asymmetry is near 1, the signs and Vzz's axis say little.", "The line was fitted to shifts from −1.47 to +2.45 mm/s, so one outside that range may be further off."], "structure": {"cell": {"a": 3.828, "b": 4.014, "c": 4.239}, "sites": [["Zr", "1a", 0, 0, 0], ["Rh", "1f", 0.5, 0.5, 0], ["Pd", "1d", 0.5, 0, 0.5], ["Au", "1g", 0, 0.5, 0.5]], "relaxed_in": "r²SCAN", "starting_structure": "a calculated one from the Alexandria database"}, "values": {"sites": {"Au": {"isomer_shift_mm_per_s": null, "quadrupole_splitting_mm_per_s": 1.11, "Vzz_1e21_V_per_m2": 9.14, "asymmetry": 0.98}}}, "ground_state": {"method": "r²SCAN", "program": "dft", "energy_above_hull_meV_per_atom": 0, "magnetic_order": "none"}, "notes_on_the_results": {"notes": ["The parameters are for atoms at rest. Velocities are for the γ ray of 77.3 keV. The splitting has the sign of eQVzz, for the ground level's tabulated quadrupole moment Q of +547 mb (Stone, IAEA, INDC(NDS)-0833, 2021).", "At Au the isomer shift comes out as +3.08 mm/s.", "At Au the asymmetry is so near 1 that the quadrupole splitting and Vzz have no sign.", "By Löwdin's projections in the DFT code, Au's d orbitals hold 9.57 electrons, and dxy + dx²−y² − (dxz + dyz)/2 − dz² is +0.02, with z along the axis of Vzz. These counts move charge from anions to cations, so they compare only between sites with like neighbours, and to about 0.03 electron. A positive imbalance makes Vzz more positive, but uneven p orbitals, which aren't counted, often outweigh it.", "The isomer shift is against a source in Pt, from the density at the nucleus by a straight line that is fitted to the measured shifts of 12 sites. It misses those by nearly a fifth of their range, so the shift isn't given as a value."]}, "run_times": {"this_property": ["r²SCAN single point with electric field gradients (4 atoms, 15,120 k-points): 1.9 min on 4 vCPUs (Intel Xeon).", "r²SCAN single point with electric field gradients on a coarser k-mesh as a check (4 atoms, 5,880 k-points): 41 s on 4 vCPUs (Intel Xeon).", "r²SCAN single point (4 atoms, 3,168 k-points): 37 s on 4 vCPUs (AMD EPYC).", "Together these used 13 vCPU-minutes."]}}